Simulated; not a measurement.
{"formula": "BaCoZnGa2", "space_group": "P4/mmm", "property": "electric field gradients and quadrupole couplings", "method": {"name": "r²SCAN", "program": "dft", "known_error": "In our tests on 74 crystals, none a known magnet or with a U, 83 quadrupole couplings lay typically 10% from the measured ones, but small ones can be far off, and in four salts with nearly degenerate d orbitals Fe's Mössbauer splittings were mostly 1.6 to 3 times too large."}, "notes": ["The gradients are for atoms at rest. Vzz is the tensor's principal value of largest size. A coupling is the size of eQVzz/h, for the isotope's tabulated quadrupole moment Q (Stone, IAEA, INDC(NDS)-0833, 2021).", "The gradients are those of the magnetic state, whose order, uneven filling of the orbitals or slight distortion can give a site a gradient or an asymmetry that the structure's symmetry forbids. Where it makes a site's atoms differ, the largest is given. An NQR line leaves out the hyperfine field of that order, which would split it.", "The remaining notes are on the crystal's structure and ground state.", "r²SCAN puts the magnetic metals Cr, Fe and Co too low in energy beside many of their compounds, so one that has been made can seem unstable, most of all where that element is among its competing phases.", "r²SCAN can give a metal moments that are too large, or that the real one lacks, and can choose the wrong order."], "caution": "Some of these results are doubtful; see the notes after them.", "structure": {"cell": {"a": 4.645, "c": 4.803}, "sites": [["Ba", "1a", 0, 0, 0], ["Co", "1d", 0.5, 0.5, 0.5], ["Zn", "1c", 0.5, 0.5, 0], ["Ga", "2e", 0, 0.5, 0.5]], "relaxed_in": "r²SCAN", "starting_structure": "a calculated one from the Alexandria database"}, "values": {"sites": {"Ba": {"Vzz_1e21_V_per_m2": -0.53, "asymmetry": 0.0, "isotope": "137Ba", "quadrupole_coupling_size_MHz": 3.02, "highest_NQR_line_MHz": 1.51}, "Co": {"Vzz_1e21_V_per_m2": -1.84, "asymmetry": 0.0, "isotope": "59Co", "quadrupole_coupling_size_MHz": 18.7, "highest_NQR_line_MHz": 4.0}, "Zn": {"Vzz_1e21_V_per_m2": -11.7, "asymmetry": 0.0, "isotope": "67Zn", "quadrupole_coupling_size_MHz": 34.5, "highest_NQR_line_MHz": 10.3}, "Ga": {"Vzz_1e21_V_per_m2": -16.8, "asymmetry": 0.1, "Vzz_axis": "at right angles to c (towards a neighbouring Co)", "isotope": "69Ga", "quadrupole_coupling_size_MHz": 69.5, "highest_NQR_line_MHz": 34.8}}}, "ground_state": {"method": "r²SCAN", "program": "dft", "energy_above_hull_meV_per_atom": 89, "magnetic_order": "ferromagnetic"}, "notes_on_the_results": {"notes": ["Among the atoms of Ga, Vzz lies along 2 different directions.", "By Löwdin's projections, Ga's p orbital along the axis of Vzz holds 0.90 electrons, and the two across it 0.64 each on average. These counts move charge from anions to cations, so they compare only between sites with like neighbours, and to about 0.03 electron. In our tests such counts followed large changes of a gradient, but not always those of about 10%.", "At Ba, Co and Zn, a coarser mesh of k-points may change the gradient by up to a quarter, or by 0.04 × 10²¹ V/m² where it is small."]}, "run_times": {"this_property": ["r²SCAN single point with electric field gradients (5 atoms, 3,718 k-points, spin-polarised): 51 s on 16 vCPUs (AMD EPYC).", "r²SCAN single point with electric field gradients (5 atoms, 1,764 k-points, spin-polarised): 86 s on 4 vCPUs (AMD EPYC).", "r²SCAN single point (5 atoms, 1,024 k-points, spin-polarised): 72 s on 4 vCPUs (AMD EPYC).", "Together these used 24 vCPU-minutes."]}}